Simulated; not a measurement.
{"formula": "Li2(N2H4)(BH4)2", "space_group": "P2_12_12_1", "property": "lattice thermal conductivity", "of": {"temperature_K": 300}, "method": {"name": "the phonons' Boltzmann equation with three-phonon, four-phonon and isotope scattering, and wave-like tunnelling between branches, on forces from r²SCAN+rVV10", "program": "The DFT code, phono3py 4.13 and FourPhonon 1.3, with our own scripts for the force constants", "known_error": "In our tests near 300 K, some in PBEsol, crystals that were too anharmonic for this method or had imaginary modes came out at 0.3 to 4 times the measured value."}, "notes": ["An element's sites are numbered in the order in which the structure lists them.", "Wavevectors q are in the reciprocal axes of the conventional cell.", "The remaining notes are on the crystal's structure and ground state.", "The gap in r²SCAN+rVV10 is typically 20 to 30% too narrow, by our tests."], "caution": "Some of these results are doubtful; see the notes after them.", "structure": {"cell": {"a": 6.72, "b": 7.398, "c": 11.429}, "sites": [["Li", "4a", 0.2505, 0.0928, 0.2324], ["Li", "4a", 0.2384, 0.5822, 0.2572], ["B", "4a", -0.005, 0.9394, 0.8905], ["B", "4a", 0.0038, 0.8449, 0.2798], ["N", "4a", 0.0854, 0.963, 0.584], ["N", "4a", 0.1154, 0.392, 0.9125], ["H", "4a", -0.0073, 0.0445, 0.8072], ["H", "4a", 0.0068, 0.9869, 0.3345], ["H", "4a", 0.0241, 0.0216, 0.9808], ["H", "4a", -0.0006, 0.7211, 0.3502], ["H", "4a", 0.0718, 0.0998, 0.592], ["H", "4a", 0.1009, 0.2561, 0.9244], ["H", "4a", 0.1657, 0.3624, 0.6013], ["H", "4a", 0.1405, 0.3388, 0.285], ["H", "4a", 0.1442, 0.9441, 0.5027], ["H", "4a", 0.1502, 0.8339, 0.2172], ["H", "4a", 0.1253, 0.8253, 0.878], ["H", "4a", 0.195, 0.4396, 0.9821]], "relaxed_in": "r²SCAN+rVV10", "starting_structure": "a measured one from the Crystallography Open Database"}, "values": {"conductivity_W_per_m_K": null}, "ground_state": {"method": "r²SCAN+rVV10", "program": "dft", "energy_above_hull_meV_per_atom": 121, "magnetic_order": "none"}, "notes_on_the_results": {"notes": ["The conductivity isn't settled, since the calculation gives its phonons a mean width of 56.8% of their frequencies, counting none as over 100%, which is too wide for the method, whose limit is 8%. That width may be the method's error, since the crystal has stiff bonds, with phonons up to 3472 cm⁻¹, and where such bonds swing, as in a molecular ion, this method can overstate four-phonon scattering. Without four-phonon scattering, whose calculated rates are unsure once they are so high, the mean width would be 6.2%. The fitted force constants give no imaginary phonon.", "Much of the heat would pass by tunnelling between modes, which this method overestimates in a crystal of weakly bound layers, chains or molecules. The solution itself came to 1.80 W/(m K), as a mean over directions. That and the figures below may be far off, and count as no values. In our tests, crystals that were too anharmonic mostly came out at 0.4 to 0.9 times their measured conductivities, but CuI at 4 times. The force constants were fitted to the forces in 70 randomly displaced supercells, with Born charges found by perturbation theory with r²SCAN.", "By direction, the solution came to 1.66 W/(m K) along a, 2.07 along b and 1.67 along c. The lowest isn't settled, since much of it is tunnelling between modes, which this method overestimates across weakly bound layers or chains.", "The heat capacity is 2.17 MJ/(m³ K). In displacements as large as classical thermal motion's, the cubic forces are 17% of the harmonic ones. The strongest bonds set that figure, which says little of a loosely held atom. Over all the modes, most of which carry little heat, the phonons' widths are on average 56.8% of their frequencies, and would be 6.2% without four-phonon scattering. Four-phonon collisions make 62% of the scattering of those that carry the heat.", "Half of the heat is carried by phonons below 54 cm⁻¹, and nine tenths below 90, in a spectrum that reaches 3472 and whose widest gap runs from 2467 to 3387. Half is carried by free paths of over 3.2 nm, in modes that hold 0.59% of the heat capacity. Half is carried by phonons that are faster than 2.8 km/s, and half by those that live longer than 1.1 ps. These medians follow whichever modes still carry the heat, so more scattering can raise them.", "By frequency, 26% of the heat is carried below 40 cm⁻¹, and from there, in steps of 20 cm⁻¹, the shares are 33, 29, 4 and 3%, with 4% above 120. By branch, counted from the lowest at each wavevector, the first 6 carry 33, 33, 6, 12, 6 and 2%, and the other 210 together 8%.", "These are the 8 modes with the largest shares of the heat on this mesh of 45 wavevectors, each with its number of equivalent wavevectors, its frequency, speed and lifetime, and their joint share: branch 2 at q = (1/5, 0, 1/3), ×4, 46 cm⁻¹, 2.8 km/s, 2.9 ps, 8.8%; branch 4 at q = (1/5, 0, 0), ×2, 68 cm⁻¹, 5.1 km/s, 1.5 ps, 7.9%; branch 2 at q = (1/5, 0, 0), ×2, 38 cm⁻¹, 3.8 km/s, 2.5 ps, 7.4%; branch 1 at q = (0, 0, 1/3), ×2, 23 cm⁻¹, 2.3 km/s, 5.4 ps, 6.2%; branch 1 at q = (1/5, 0, 0), ×2, 32 cm⁻¹, 3.2 km/s, 2.6 ps, 5.5%; branch 1 at q = (0, 1/3, 1/3), ×4, 54 cm⁻¹, 2.9 km/s, 1.1 ps, 4.9%; branch 5 at q = (1/5, 0, 1/3), ×4, 76 cm⁻¹, 4.3 km/s, 0.65 ps, 4.7%; branch 2 at q = (0, 1/3, 0), ×2, 55 cm⁻¹, 3.3 km/s, 0.95 ps, 3.8%. The modes nearest Γ also stand for the longer waves that the mesh misses, so their shares, and those of the lowest frequencies, depend on the mesh. The four-phonon rates are sampled at random, so the lifetime and share of a mode that is scattered mostly that way can be far off.", "It would be 31% higher without four-phonon scattering, the same with one isotope of each element, and the same by relaxation times. Tunnelling between modes gives 87% of it, or 1.6 W/(m K), which is left out of the shares of the heat above. Our own correction for the longest sound waves, which phono3py's mesh samples poorly, gives 3% of the conductivity. In grains of 100 nm, whose walls scatter every phonon, it is 1.78 W/(m K), or 99% as much. That includes 1.6 W/(m K) of tunnelling, which was calculated again with the walls' scattering added to the modes' widths. Of the heat in those grains, tunnelling aside, half is carried below 54 cm⁻¹ and nine tenths below 90, and the lowest three branches carry 71%. Tunnelling isn't calculated again for the mean values without four-phonon scattering and with one isotope of each element, but is held at 1.6 W/(m K).", "By the fitted force constants, the lowest optical mode at Γ is 53 cm⁻¹, moving the atoms mostly along b, with 35% of its kinetic energy on N (19% on N1 and 17% on N2), 28% on B (14% on B1 and 14% on B2), 22% on Li (11% on Li2 and 11% on Li1) and 15% on H; and the lowest mode of the waves that double the cell, at q = (0, 0, 1/2), is 34 cm⁻¹, moving the atoms mostly along b, with 37% of its kinetic energy on N (19% on N2 and 18% on N1), 28% on B (14% on B2 and 14% on B1), 19% on Li and 16% on H. Under 40 cm⁻¹ the fit can be off by tens of cm⁻¹, and can hide a weak instability. A mode can be low because its atoms are heavy, so these shares needn't show which atom is held most loosely.", "At 300 K its phonons are strongly damped. Heat then also shifts their frequencies, which is left out, and can change the value by a third or more. The widths and the four-phonon share may be too high, and the conductivity too low, since the crystal has stiff bonds, with phonons up to 3472 cm⁻¹, and where such bonds swing, as in a molecular ion, this method can overstate four-phonon scattering. Hydrogen's zero-point motion is large, and its effect on the force constants is left out. In our test, r²SCAN gave LiH 1.5 times its measured conductivity, and NaH 3 times a pressed pellet's.", "In its harmonic spectrum, by frozen waves, a mode at Γ or on the zone's boundary is too soft, beside the calculation's noise, to be sure of its frequency or that it's real.", "The remaining notes are on the crystal's structure and ground state.", "The crystal's relaxation moved far from the starting structure.", "Its volume ends 10% smaller than in the measured structure from which it began. The calculation leaves out thermal and zero-point expansion."]}, "run_times": {"this_property": ["Drawing of randomly displaced supercells: 19 s on 4 vCPUs (AMD EPYC).", "r²SCAN+rVV10 single point, 74 runs: from 7 s (216 atoms, 2 k-points) to 48 s (360 atoms, 4 k-points) on 16 vCPUs, summing to 23 min.", "r²SCAN DFPT permittivity and Born charges with their ground state (72 atoms, 18 k-points, further k-points of its own for the field's response): 25 s on 16 vCPUs (Intel Xeon).", "phono3py and FourPhonon, phonon Boltzmann transport with three-phonon scattering and randomly sampled four-phonon processes, after a fit of force constants to given forces (72 atoms, 45 three-phonon q-points): 33 min on 32 vCPUs (Intel Xeon).", "Together these used 24 vCPU-hours."]}}